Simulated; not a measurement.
{"title": "Electromigration barriers: the Al adatom on Al3Sc(111)", "crystal": {"formula": "Al3Sc", "structure": "L12", "space group": "Pm-3m (221)", "r²SCAN conventional cell's edges in Å, and its angles": [4.087, 4.087, 4.087, 90.0, 90.0, 90.0]}, "face": "An ideal cut, bare and relaxed, with no search for a reconstruction or segregation. It has Al and Sc outermost. Of the 5 densest lattice planes that were compared, this has the lowest r²SCAN surface energy, as the mean of a cut's two sides.", "method": "Plane-wave PAW DFT, in a periodic slab of 60 atoms, 9.6 Å thick, with its lowest layers held, about 15 Å of vacuum and a dipole correction, at the perfect crystal's lattice at 0 K, with no spin–orbit coupling or zero-point energy. The learned potential PET-MAD proposed the starting structures, and gives none of the values. Structures and vibrations are r²SCAN's, without spin, with 0.25 eV of Gaussian smearing and k-points about 0.21 Å⁻¹ apart. Energies are single points on an interpolated mesh that is twice as fine, extrapolated from 0.15 eV of smearing to none, each with a search for lower electronic and magnetic states at 0.36 Å⁻¹. PBEsol and RPBE take those structures, scaled to their own volumes of the crystal. The smooth cutoff's middle is 360 eV in r²SCAN and 360 eV in the others.", "lab_check": "This method missed its lab check. The main method differed from 11 measured barriers of a metal's own adatom, on faces of Al, Cu, Ir, Rh and W, by 22% on average (9 too high), and gave no value for 1 more. Our limit for passing is 20%. Vacancies, formation energies and compounds' faces are unchecked.", "our_tests": "In r²SCAN, on pure metals, larger slabs moved 47 defects' easiest barriers on average by 5% of their mean size (0.29 eV at most, and 8 by over 10%), their formation energies by 10% (0.22 eV, and 22), and 39 activation energies by 4% (0.28 eV, and 7). Denser k-points moved barriers and activation energies by under 1% on average, and δD's prefactor by up to twofold. Compounds' faces weren't tested so. A search can miss a lower form or route. ", "about": "As this defect travels it carries 1 Al atom with it. A migration barrier is the highest saddle of the lowest route found on which the defect advances without end, over the lowest form that has the same atoms, which needn't lie on that route. How much it carries depends on its number too, so the activation energy adds its formation energy, with atoms taken from or given to the bulk. That is an effective energy at 300 °C, with the chemical potentials that the bulk's single defects set at the exact composition. δD is its number per area in equilibrium, with its vibrations' entropy, times its diffusion coefficient and an atom's volume, on a terrace with no steps or thermal expansion. Neither δD nor the activation energy is given where it forms for under 0.15 eV in this slab, since a face with so cheap a defect wouldn't stay as it was cut. Rates are from classical harmonic transition-state theory, with the forms in equilibrium with each other, and are poor for barriers under about 0.15 eV. All methods use r²SCAN's vibrations of all the free atoms, in which any mode under 0.8 THz counts as that, but for a saddle's unstable one. Diffusion is that of a walk on the listed hops. A hop with no prefactor of its own takes that of r²SCAN's limiting one, and a form with no vibrations of its own takes the entropy of r²SCAN's lowest. The walk's count of parallel paths can be threefold off. The temperatures stand for a working chip, an accelerated test and the hottest step in making its wiring, at zero pressure. The current's force isn't calculated here. Lengths are in Å, volumes in Å³, charges in e and moments in μB. Bader charges are rough, and are left out where the program found their basins unstable.", "search": {"about": "The potential tried the extra atom's hops, alone and in exchange with a neighbour. The defect could have at most two further misplaced atoms or empty sites, within about 5 Å, and no deeper than 1.6 Å. It sought no saddle over 7 eV. r²SCAN screened the likely hops by single points, and refined the lowest routes by climbing-image elastic bands.", "on the potential": {"forms": 4, "elastic bands": 3}, "in r²SCAN": {"single points": 5, "relaxations": 2, "elastic bands": 1}}, "supercell": [[0.0, -10.0102, 0.0], [8.6691, 5.0051, 0.0], [0.0, 0.0, 24.0]], "top layers of the clean face, in r²SCAN": {"Al": {"mean Bader charge": -0.37}, "Sc": {"mean Bader charge": 1.32}}, "forms, with energies over each method's lowest": [{"form": 1, "energy, eV": {"r²SCAN": 0.0, "PBEsol": 0.0, "RPBE": 0.0}, "in r²SCAN": {"parts": [{"part": "Al adatom", "height over the top": 1.49, "straight beneath": "Sc, 3.9 down", "neighbours": {"Al": "3 at 2.56"}, "Bader charge": 0.15}], "structure": {"elements, in order": "Al18Sc6Al28Sc9", "positions": [[4.3345, -5.8393, 6.5], [5.7794, 1.6684, 6.5], [7.2242, 4.1709, 6.5], [1.4449, -7.5076, 8.8594], [2.8897, 0.0, 8.8594], [4.3345, 2.5025, 8.8594], [7.2242, -0.8342, 6.5], [0.0, -8.3418, 6.5], [1.4448, -5.8393, 6.5], [4.3345, -2.5026, 8.8594], [5.7794, -5.0051, 8.8594], [7.2242, -2.5026, 8.8594], [1.4449, -0.8342, 6.5], [2.8897, -3.3367, 6.5], [4.3345, -0.8342, 6.5], [7.2242, 2.5025, 8.8594], [0.0, -5.0051, 8.8594], [1.4448, -2.5026, 8.8594], [2.8897, 1.6684, 6.5], [0.0, 0.0, 8.8594], [5.7794, -3.3367, 6.5], [2.8897, -5.0051, 8.8594], [0.0, -3.3367, 6.5], [5.7794, 0.0, 8.8594], [4.3253, 0.8396, 11.2434], [2.8896, -6.684, 11.2433], [1.454, 0.8396, 11.2433], [4.3534, -5.8328, 13.6162], [5.7941, 1.6821, 13.6163], [7.2198, 4.1686, 13.6501], [1.1676, -7.3474, 15.9607], [2.8895, -0.3197, 15.9607], [4.6113, 2.6627, 15.9609], [7.2347, -4.1737, 11.219], [5.7765, -1.6578, 11.2189], [4.3267, -4.1785, 11.2189], [7.2281, -0.8364, 13.6501], [-0.0152, -8.3281, 13.6162], [1.4255, -5.8328, 13.6162], [4.3455, -2.5785, 16.0615], [5.8395, -4.9572, 16.0616], [7.1524, -2.4739, 16.0615], [1.4525, -4.1785, 11.219], [0.0027, -1.6578, 11.2189], [7.2136, 0.8314, 11.2189], [1.4488, -0.8536, 13.6162], [2.8895, -3.3315, 13.6501], [4.3302, -0.8536, 13.6162], [7.2955, 2.5312, 16.0616], [-0.0606, -4.9571, 16.0615], [1.4334, -2.5784, 16.0615], [2.8893, 1.6686, 17.5728], [5.786, 3.3407, 11.2427], [2.8894, 1.6686, 13.6881], [0.0721, 0.042, 15.9816], [-0.0068, -6.6694, 11.2427], [5.7792, -3.3366, 13.5168], [2.8894, -5.0881, 15.9816], [2.8896, -1.676, 11.2427], [-0.0002, -3.3365, 13.5168], [5.7068, 0.042, 15.9818]]}}}, {"form": 2, "energy, eV": {"r²SCAN": 0.44, "PBEsol": 0.33, "RPBE": 0.35}, "in r²SCAN": {"parts": [{"part": "Al adatom", "height over the top": 1.91, "straight beneath": "Sc, 6.7 down", "neighbours": {"Al": "3 at 2.64"}}]}}], "hops, with energies likewise": [{"hop": 1, "from form": 2, "to form": 1, "moves": ["Al goes 2.43 Å, from off the sites to Al's site", "Al goes 2.25 Å, from Al's site to off the sites"], "saddle, eV": {"r²SCAN": 0.8, "PBEsol": 0.81, "RPBE": 0.75}, "r²SCAN Vineyard prefactor from form 1, THz": 5.1}], "directions": {"in any direction": {"the hops in one period of r²SCAN's route, each in some orientation and sense": [1, 1], "limiting hop": {"r²SCAN": 1, "PBEsol": 1, "RPBE": 1}, "migration barrier, eV": {"r²SCAN": 0.8, "PBEsol": 0.81, "RPBE": 0.75, "spread": "0.06 eV, or 7% of their mean size"}, "activation energy, with its formation, eV": {"r²SCAN": 1.11, "PBEsol": 1.26, "RPBE": 1.06, "spread": "0.21 eV, or 18% of their mean size"}, "rates": {"r²SCAN unstable mode, i THz": 2.3, "r²SCAN Vineyard prefactor from form 1, in the fixed cell, THz": 5.1, "log10 of the passages over one such saddle each way, per second, over the number of defects in the lowest form": {"100 °C": {"r²SCAN": 1.9, "PBEsol": 1.8, "RPBE": 2.6, "spread": 0.8}, "300 °C": {"r²SCAN": 5.7, "PBEsol": 5.6, "RPBE": 6.1, "spread": 0.5}, "400 °C": {"r²SCAN": 6.7, "PBEsol": 6.7, "RPBE": 7.1, "spread": 0.4}}}, "log10 of the defect's own diffusion coefficient at 300 °C, in cm²/s": {"r²SCAN": -9.1, "PBEsol": -9.2, "RPBE": -8.7}, "log10 of δD, in cm³/s": {"100 °C": {"r²SCAN": -25.6, "PBEsol": -27.6, "RPBE": -24.8, "spread": 2.8}, "300 °C": {"r²SCAN": -20.4, "PBEsol": -21.7, "RPBE": -19.9, "spread": 1.8}, "400 °C": {"r²SCAN": -18.9, "PBEsol": -20.0, "RPBE": -18.5, "spread": 1.5}}, "limiting saddle, in r²SCAN": {"moving atoms": [{"element": "Al", "off the straight line": 0.07, "neighbours": {"Al": "1 at 2.48, 2 at 2.53"}}, {"element": "Al", "off the straight line": 0.18, "neighbours": {"Al": "1 at 2.48, 2 at 2.53", "Sc": "2 at 2.95, 1 at 3.06"}}], "structure": {"elements, in order": "Al18Sc6Al28Sc9", "positions": [[4.3345, -5.8393, 6.5], [5.7794, 1.6684, 6.5], [7.2242, 4.1709, 6.5], [1.4449, -7.5076, 8.8594], [2.8897, 0.0, 8.8594], [4.3345, 2.5025, 8.8594], [7.2242, -0.8342, 6.5], [0.0, -8.3418, 6.5], [1.4448, -5.8393, 6.5], [4.3345, -2.5026, 8.8594], [5.7794, -5.0051, 8.8594], [7.2242, -2.5026, 8.8594], [1.4449, -0.8342, 6.5], [2.8897, -3.3367, 6.5], [4.3345, -0.8342, 6.5], [7.2242, 2.5025, 8.8594], [0.0, -5.0051, 8.8594], [1.4448, -2.5026, 8.8594], [2.8897, 1.6684, 6.5], [0.0, 0.0, 8.8594], [5.7794, -3.3367, 6.5], [2.8897, -5.0051, 8.8594], [0.0, -3.3367, 6.5], [5.7794, 0.0, 8.8594], [4.3274, 0.8383, 11.2357], [2.8896, -6.6816, 11.2357], [1.4471, 0.8356, 11.2454], [4.3524, -5.844, 13.6199], [5.7841, 1.6863, 13.6199], [7.239, 4.1796, 13.6165], [1.149, -7.3818, 15.9773], [2.8506, -0.3188, 15.9773], [3.5227, 2.0341, 16.6043], [7.2354, -4.1711, 11.2141], [5.7777, -1.6552, 11.2281], [4.3235, -4.183, 11.2295], [7.2312, -0.8366, 13.6567], [-0.0095, -8.3187, 13.6112], [1.4376, -5.8386, 13.635], [4.335, -2.5027, 16.0443], [5.8262, -4.778, 15.9638], [7.1667, -2.4087, 16.0845], [1.4554, -4.1788, 11.2281], [0.0053, -1.6585, 11.2141], [7.2082, 0.8308, 11.2295], [1.46, -0.8538, 13.6112], [2.891, -3.3293, 13.6567], [4.3314, -0.8406, 13.635], [7.4442, 2.4298, 15.9639], [-0.0001, -5.0044, 16.0442], [1.4972, -2.599, 16.0845], [5.5412, 3.1995, 17.4387], [5.7837, 3.3393, 11.2618], [2.8862, 1.6665, 13.6387], [-0.001, -0.0004, 15.9527], [-0.0016, -6.6677, 11.2404], [5.7826, -3.3367, 13.5244], [2.9684, -5.1378, 16.0122], [2.8938, -1.6725, 11.2404], [0.0016, -3.3338, 13.5244], [5.7036, 0.1348, 16.0122]]}}}}, "for reference, copper's adatom on (111), calculated alike": {"migration barrier, eV": {"r²SCAN": 0.05, "PBEsol": 0.05, "RPBE": 0.05}, "activation energy, with its formation, eV": {"r²SCAN": 0.94, "PBEsol": 0.99, "RPBE": 0.75}}, "run_times": ["r²SCAN relaxation of the crystal, and its stresses in each functional, in the DFT code (4 atoms): 18 s on 16 vCPUs (AMD EPYC).", "r²SCAN relaxation of the clean face in the DFT code (20 atoms): 9 s on 16 vCPUs (AMD EPYC).", "r²SCAN relaxation (60 atoms): 13 s on 16 vCPUs (AMD EPYC).", "r²SCAN single point, with a search for lower electronic states, in the DFT code (60 atoms): 79 s on 16 vCPUs (AMD EPYC).", "PBEsol single point, with a search for lower electronic states, in the DFT code (60 atoms): 48 s on 16 vCPUs (AMD EPYC).", "RPBE single point, with a search for lower electronic states, in the DFT code (60 atoms): 50 s on 16 vCPUs (AMD EPYC).", "r²SCAN vibrations in the DFT code, 2 runs (60 to 61 atoms): 19 to 27 s each on one H200.", "search for forms and paths on a learned potential (61 atoms): 101 s on 16 vCPUs (Intel Xeon).", "r²SCAN single points on proposed structures in the DFT code (61 atoms): 68 s on 16 vCPUs (AMD EPYC).", "r²SCAN relaxation (61 atoms): 10 s on one H200.", "r²SCAN relaxation (61 atoms): 9 s on one H100.", "r²SCAN climbing-image elastic band in the DFT code (61 atoms): 18 s on one H200.", "r²SCAN single point, with a search for lower electronic states, in the DFT code, 3 runs (61 atoms): 14 to 17 s each on one H200.", "PBEsol single point, with a search for lower electronic states, in the DFT code, 3 runs (61 atoms): 11 to 14 s each on one H200.", "RPBE single point, with a search for lower electronic states, in the DFT code, 3 runs (61 atoms): 13 to 15 s each on one H200.", "r²SCAN vibrations in the DFT code (61 atoms): 63 s on one H100."]}